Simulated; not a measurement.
{"series": "Loss of a proton from M(III) with 2 × glycinate, at a net charge of +1", "what_changes": "the element M", "about": "These values are gathered from the members' own records, and the series may have further members that aren't given here. A pair of members is compared in the methods that have both. The methods disagree on it if two put it in opposite orders, each by more than any stated margin, and it's otherwise too close to tell if one is within that margin. Signs are counted likewise. A percentage is null where the mean size is within the margin. Agreement between methods doesn't show that they're right.", "quantities": [{"quantity": "pKa, with 12 outer waters", "methods_and_checks": ["Single points in def2-TZVPD and SMD water, with any CCSD(T) in a local approximation (DLPNO) and near its basis limit, on B3LYP-D4's structures and vibrations of the lowest forms that a learned potential proposed, at 25 °C. Any CCSD(T) has ωB97M-V's outer waters. All methods share their arrangements, which scatter by about 6 kJ/mol a solute, so small differences between members may be chance. Against 183 pKa values of complexes and oxoacids that were measured, or follow from measured constants, ωB97M-V's values with 12 outer waters were 1.6 powers of ten off on average (26% of their mean size), with a mean error of −0.3. The other methods' average misses were: PBE0-D3(BJ) 2.2, r²SCAN-D4 2.6, CCSD(T) 2.1 (on 81). Between like-charged cases that differ only in the ion or the ligand, the 1548 changes were off by 55% of their measured mean size, and 90% of the 1221 of a power of ten or more had the right sign. Within one oxidation state, the 563 changes were off by 80% of their measured mean size, and 85% of the 362 of a power of ten or more had the right sign. The check of ωB97M-V, whose marks were 2 powers of ten, 50% and 85%, was missed. "], "members": [{"member": "Ru", "note": "[Ru(C₂H₄NO₂)₂(H₂O)₂]⁺ ⇌ [Ru(C₂H₄NO₂)₂(OH)(H₂O)] + H⁺.", "ωB97M-V": 4.7, "PBE0-D3(BJ)": 4.5, "r²SCAN-D4": 3.1}, {"member": "Ce", "note": "[Ce(C₂H₄NO₂)₂(H₂O)₅]⁺ ⇌ [Ce(C₂H₄NO₂)₂(OH)(H₂O)₃] + H₂O + H⁺.", "ωB97M-V": 14.3, "PBE0-D3(BJ)": 11.5, "r²SCAN-D4": 11.9}], "agreement": {"margin": 0.5, "all methods": {"on_each_member's_sign": {"agree": 2, "disagree": 0}, "on_each_pair's_order": {"agree": 1, "disagree": 0}}, "PBE0-D3(BJ) against ωB97M-V": {"on_each_member's_sign": {"agree": 2, "disagree": 0}, "on_each_pair's_order": {"agree": 1, "disagree": 0}, "mean_difference": -1.5, "mean_absolute_difference_as_percent_of_the_mean_size": 15.8, "mean_absolute_difference_in_changes_between_members_as_percent_of_their_mean_size": 27.1}, "r²SCAN-D4 against ωB97M-V": {"on_each_member's_sign": {"agree": 2, "disagree": 0}, "on_each_pair's_order": {"agree": 1, "disagree": 0}, "mean_difference": -2.0, "mean_absolute_difference_as_percent_of_the_mean_size": 21.1, "mean_absolute_difference_in_changes_between_members_as_percent_of_their_mean_size": 8.3}}}, {"quantity": "pKa, with no outer waters", "methods_and_checks": ["Single points in def2-TZVPD and SMD water, with any CCSD(T) in a local approximation (DLPNO) and near its basis limit, on B3LYP-D4's structures and vibrations of the lowest forms that a learned potential proposed, at 25 °C. Each species' form was chosen by ωB97M-V, allowing for outer waters, and so needn't be its lowest without them, or in another method. Against 184 pKa values of complexes and oxoacids that were measured, or follow from measured constants, ωB97M-V's values with no outer waters were 3.7 powers of ten off on average (61% of their mean size), with a mean error of −1.6. The other methods' average misses were: PBE0-D3(BJ) 3.7, r²SCAN-D4 3.6, LC-ωPBE-D3(BJ) 3.8, CCSD(T) 4.3 (on 98). Between like-charged cases that differ only in the ion or the ligand, the 1583 changes were off by 91% of their measured mean size, and 87% of the 1256 of a power of ten or more had the right sign. Within one oxidation state, the 564 changes were off by 118% of their measured mean size, and 85% of the 363 of a power of ten or more had the right sign. The check of ωB97M-V, whose marks were 2 powers of ten, 50% and 85%, was missed. "], "members": [{"member": "Ru", "note": "[Ru(C₂H₄NO₂)₂(H₂O)₂]⁺ ⇌ [Ru(C₂H₄NO₂)₂(OH)(H₂O)] + H⁺.", "ωB97M-V": 1.8, "PBE0-D3(BJ)": 4.5, "r²SCAN-D4": 2.9, "LC-ωPBE-D3(BJ)": 4.9}, {"member": "Ce", "note": "[Ce(C₂H₄NO₂)₂(H₂O)₅]⁺ ⇌ [Ce(C₂H₄NO₂)₂(OH)(H₂O)₃] + H₂O + H⁺.", "ωB97M-V": 10.7, "PBE0-D3(BJ)": 12.0, "r²SCAN-D4": 10.8, "LC-ωPBE-D3(BJ)": 12.6}], "agreement": {"margin": 0.5, "all methods": {"on_each_member's_sign": {"agree": 2, "disagree": 0}, "on_each_pair's_order": {"agree": 1, "disagree": 0}}, "PBE0-D3(BJ) against ωB97M-V": {"on_each_member's_sign": {"agree": 2, "disagree": 0}, "on_each_pair's_order": {"agree": 1, "disagree": 0}, "mean_difference": 2.0, "mean_absolute_difference_as_percent_of_the_mean_size": 32.0, "mean_absolute_difference_in_changes_between_members_as_percent_of_their_mean_size": 15.7}, "r²SCAN-D4 against ωB97M-V": {"on_each_member's_sign": {"agree": 2, "disagree": 0}, "on_each_pair's_order": {"agree": 1, "disagree": 0}, "mean_difference": 0.6, "mean_absolute_difference_as_percent_of_the_mean_size": 9.6, "mean_absolute_difference_in_changes_between_members_as_percent_of_their_mean_size": 11.2}, "LC-ωPBE-D3(BJ) against ωB97M-V": {"on_each_member's_sign": {"agree": 2, "disagree": 0}, "on_each_pair's_order": {"agree": 1, "disagree": 0}, "mean_difference": 2.5, "mean_absolute_difference_as_percent_of_the_mean_size": 40.0, "mean_absolute_difference_in_changes_between_members_as_percent_of_their_mean_size": 13.5}}}]}